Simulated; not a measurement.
{"formula": "Ca2V(HPO4)2(PO4)·H2O", "space_group": "C2/c", "property": "infrared spectrum", "method": {"name": "r²SCAN+U (U = 1 eV on V), from the harmonic vibrations at Γ and the Born charges, with those charges from Berry phases, and with the electronic permittivity in HSE06", "program": "dft", "known_error": "In our tests of r²SCAN on 200 measured infrared and Raman lines of 41 crystals, half of the frequencies were within 1.6% and nine in ten within 7%, soft ones worst, but no intensity was compared with a measurement; none of those tests was on a magnet."}, "notes": ["In our tests HSE06's electronic permittivity was 5% below the measured one in MnO, and 7 to 25% below PBEsol+U's in four oxides.", "By symmetry, the optical modes are 32Ag + 34Bg, seen in Raman spectra alone; and 34Au + 35Bu, seen in infrared spectra alone.", "Only a few kinds of bond are examined in naming a mode's motion, so it may also stretch others.", "The lines are at their harmonic, transverse frequencies. Stability away from Γ wasn't calculated. Intensities are areas, averaged over directions and for a mole of the formula as it's written. A relative one has the largest as 100, and is null where symmetry forbids the line. Brackets give the direction of the field that is absorbed. Only the main shares of the kinetic energy are given.", "Harmonic stretches of bonds to H lie several per cent above the real ones.", "The remaining notes are on the crystal's structure and ground state.", "In our tests on oxides, the gap in r²SCAN with a U missed measured ones by 0.5 eV on average, and was about as often too wide as too narrow.", "r²SCAN+U can choose the wrong magnetic order, or give one to a crystal that really has none."], "caution": "Some of these results are doubtful; see the notes after them.", "structure": {"cell": {"a": 7.499, "b": 15.507, "c": 9.109, "beta": 113.15}, "sites": [["Ca", "8f", 0.2277, 0.0089, 0.937], ["V", "4c", 0.25, 0.25, 0], ["H", "8f", 0.0785, 0.1362, 0.2115], ["H", "8f", 0.1156, 0.3052, 0.4521], ["P", "4e", 0, 0.6035, 0.25], ["P", "8f", 0.1714, 0.1515, 0.6507], ["O", "4e", 0, 0.0998, 0.25], ["O", "8f", 0.0396, 0.2238, 0.5524], ["O", "8f", 0.0357, 0.452, 0.6272], ["O", "8f", 0.0874, 0.0606, 0.6194], ["O", "8f", 0.1571, 0.3558, 0.4083], ["O", "8f", 0.1869, 0.3433, 0.8416], ["O", "8f", 0.2524, 0.334, 0.1683]], "relaxed_in": "r²SCAN+U (U = 1 eV on V)", "starting_structure": "a measured one from the Crystallography Open Database"}, "values": {"infrared_active_lines": 69, "strongest_line_cm-1": 3342, "its_intensity_km_per_mol": 2346, "total_intensity_km_per_mol": 20212, "highest_polar_longitudinal_frequency_cm-1": 3617, "lines": [{"frequency_cm-1": 27, "symmetry": "Bg", "relative_intensity": null, "raman_active": true, "kinetic_energy": "O 53%, Ca 34%"}, {"frequency_cm-1": 89, "symmetry": "Bu (⊥ b)", "relative_intensity": 2, "raman_active": false, "kinetic_energy": "O 68%"}, {"frequency_cm-1": 101, "symmetry": "Ag", "relative_intensity": null, "raman_active": true, "kinetic_energy": "Ca 47%, O 42%"}, {"frequency_cm-1": 106, "symmetry": "Bu (⊥ b)", "relative_intensity": 2, "raman_active": false, "kinetic_energy": "Ca 48%, O 37%"}, {"frequency_cm-1": 109, "symmetry": "Bg", "relative_intensity": null, "raman_active": true, "kinetic_energy": "O 82%"}, {"frequency_cm-1": 113, "symmetry": "Ag", "relative_intensity": null, "raman_active": true, "kinetic_energy": "Ca 64%, O 30%"}, {"frequency_cm-1": 124, "symmetry": "Au (∥ b)", "relative_intensity": 1, "raman_active": false, "kinetic_energy": "O 55%, Ca 23%, V 15%"}, {"frequency_cm-1": 124, "symmetry": "Bg", "relative_intensity": null, "raman_active": true, "kinetic_energy": "O 66%, Ca 21%"}, {"frequency_cm-1": 124, "symmetry": "Bu (⊥ b)", "relative_intensity": 2, "raman_active": false, "kinetic_energy": "O 72%"}, {"frequency_cm-1": 126, "symmetry": "Au (∥ b)", "relative_intensity": 0, "raman_active": false, "kinetic_energy": "O 49%, Ca 35%"}, {"frequency_cm-1": 129, "symmetry": "Bg", "relative_intensity": null, "raman_active": true, "kinetic_energy": "O 71%, Ca 15%"}, {"frequency_cm-1": 137, "symmetry": "Bg", "relative_intensity": null, "raman_active": true, "kinetic_energy": "O 57%, Ca 21%, P 20%"}, {"frequency_cm-1": 140, "symmetry": "Ag", "relative_intensity": null, "raman_active": true, "kinetic_energy": "O 91%", "motion": "turns HPO₄ groups"}, {"frequency_cm-1": 140, "symmetry": "Bu (⊥ b)", "relative_intensity": 4, "raman_active": false, "kinetic_energy": "O 61%, Ca 28%"}, {"frequency_cm-1": 145, "symmetry": "Bu (⊥ b)", "relative_intensity": 2, "raman_active": false, "kinetic_energy": "O 66%, V 19%"}, {"frequency_cm-1": 147, "symmetry": "Au (∥ b)", "relative_intensity": 5, "raman_active": false, "kinetic_energy": "O 64%, Ca 18%"}, {"frequency_cm-1": 154, "symmetry": "Bg", "relative_intensity": null, "raman_active": true, "kinetic_energy": "O 57%, Ca 28%"}, {"frequency_cm-1": 158, "symmetry": "Bu (⊥ b)", "relative_intensity": 0, "raman_active": false, "kinetic_energy": "O 47%, Ca 32%"}, {"frequency_cm-1": 163, "symmetry": "Au (∥ b)", "relative_intensity": 4, "raman_active": false, "kinetic_energy": "O 52%, Ca 22%, P 19%"}, {"frequency_cm-1": 167, "symmetry": "Bu (⊥ b)", "relative_intensity": 0, "raman_active": false, "kinetic_energy": "O 69%, Ca 16%"}, {"frequency_cm-1": 168, "symmetry": "Ag", "relative_intensity": null, "raman_active": true, "kinetic_energy": "O 64%, Ca 19%, P 16%"}, {"frequency_cm-1": 173, "symmetry": "Ag", "relative_intensity": null, "raman_active": true, "kinetic_energy": "O 77%"}, {"frequency_cm-1": 176, "symmetry": "Bg", "relative_intensity": null, "raman_active": true, "kinetic_energy": "O 58%, Ca 36%"}, {"frequency_cm-1": 177, "symmetry": "Bg", "relative_intensity": null, "raman_active": true, "kinetic_energy": "O 76%"}, {"frequency_cm-1": 180, "symmetry": "Bu (⊥ b)", "relative_intensity": 3, "raman_active": false, "kinetic_energy": "O 78%"}, {"frequency_cm-1": 181, "symmetry": "Au (∥ b)", "relative_intensity": 2, "raman_active": false, "kinetic_energy": "O 72%, P 17%"}, {"frequency_cm-1": 183, "symmetry": "Au (∥ b)", "relative_intensity": 3, "raman_active": false, "kinetic_energy": "O 53%, Ca 24%"}, {"frequency_cm-1": 187, "symmetry": "Ag", "relative_intensity": null, "raman_active": true, "kinetic_energy": "O 57%, Ca 23%, P 18%"}, {"frequency_cm-1": 195, "symmetry": "Bg", "relative_intensity": null, "raman_active": true, "kinetic_energy": "O 79%", "motion": "shifts H₂O groups"}, {"frequency_cm-1": 199, "symmetry": "Bu (⊥ b)", "relative_intensity": 0, "raman_active": false, "kinetic_energy": "O 77%, P 18%"}, {"frequency_cm-1": 204, "symmetry": "Au (∥ b)", "relative_intensity": 0, "raman_active": false, "kinetic_energy": "O 68%, P 16%"}, {"frequency_cm-1": 214, "symmetry": "Bu (⊥ b)", "relative_intensity": 0, "raman_active": false, "kinetic_energy": "O 85%"}, {"frequency_cm-1": 217, "symmetry": "Bg", "relative_intensity": null, "raman_active": true, "kinetic_energy": "O 72%, P 21%"}, {"frequency_cm-1": 218, "symmetry": "Ag", "relative_intensity": null, "raman_active": true, "kinetic_energy": "O 71%, P 19%"}, {"frequency_cm-1": 219, "symmetry": "Au (∥ b)", "relative_intensity": 2, "raman_active": false, "kinetic_energy": "O 73%"}, {"frequency_cm-1": 229, "symmetry": "Au (∥ b)", "relative_intensity": 1, "raman_active": false, "kinetic_energy": "O 44%, Ca 35%"}, {"frequency_cm-1": 231, "symmetry": "Bu (⊥ b)", "relative_intensity": 8, "raman_active": false, "kinetic_energy": "O 52%, Ca 30%"}, {"frequency_cm-1": 235, "symmetry": "Bg", "relative_intensity": null, "raman_active": true, "kinetic_energy": "O 87%", "motion": "turns HPO₄ groups"}, {"frequency_cm-1": 236, "symmetry": "Bg", "relative_intensity": null, "raman_active": true, "kinetic_energy": "O 58%, Ca 25%"}, {"frequency_cm-1": 246, "symmetry": "Ag", "relative_intensity": null, "raman_active": true, "kinetic_energy": "O 80%"}, {"frequency_cm-1": 253, "symmetry": "Bg", "relative_intensity": null, "raman_active": true, "kinetic_energy": "O 86%"}, {"frequency_cm-1": 256, "symmetry": "Ag", "relative_intensity": null, "raman_active": true, "kinetic_energy": "O 79%"}, {"frequency_cm-1": 257, "symmetry": "Bu (⊥ b)", "relative_intensity": 0, "raman_active": false, "kinetic_energy": "O 77%", "motion": "turns HPO₄ groups"}, {"frequency_cm-1": 261, "symmetry": "Au (∥ b)", "relative_intensity": 14, "raman_active": false, "kinetic_energy": "O 61%, Ca 24%"}, {"frequency_cm-1": 265, "symmetry": "Ag", "relative_intensity": null, "raman_active": true, "kinetic_energy": "O 72%, P 15%"}, {"frequency_cm-1": 274, "symmetry": "Au (∥ b)", "relative_intensity": 0, "raman_active": false, "kinetic_energy": "Ca 45%, O 40%"}, {"frequency_cm-1": 277, "symmetry": "Bu (⊥ b)", "relative_intensity": 5, "raman_active": false, "kinetic_energy": "O 36%, Ca 33%, V 16%"}, {"frequency_cm-1": 285, "symmetry": "Ag", "relative_intensity": null, "raman_active": true, "kinetic_energy": "Ca 77%, O 20%"}, {"frequency_cm-1": 288, "symmetry": "Bg", "relative_intensity": null, "raman_active": true, "kinetic_energy": "Ca 65%, O 30%"}, {"frequency_cm-1": 295, "symmetry": "Bu (⊥ b)", "relative_intensity": 21, "raman_active": false, "kinetic_energy": "V 66%, O 31%"}, {"frequency_cm-1": 306, "symmetry": "Au (∥ b)", "relative_intensity": 0, "raman_active": false, "kinetic_energy": "O 52%, V 42%"}, {"frequency_cm-1": 313, "symmetry": "Ag", "relative_intensity": null, "raman_active": true, "kinetic_energy": "O 76%, Ca 18%"}, {"frequency_cm-1": 323, "symmetry": "Au (∥ b)", "relative_intensity": 4, "raman_active": false, "kinetic_energy": "O 46%, V 44%"}, {"frequency_cm-1": 327, "symmetry": "Bg", "relative_intensity": null, "raman_active": true, "kinetic_energy": "O 76%"}, {"frequency_cm-1": 342, "symmetry": "Bu (⊥ b)", "relative_intensity": 16, "raman_active": false, "kinetic_energy": "V 58%, O 28%"}, {"frequency_cm-1": 354, "symmetry": "Au (∥ b)", "relative_intensity": 1, "raman_active": false, "kinetic_energy": "O 52%, V 41%"}, {"frequency_cm-1": 356, "symmetry": "Bu (⊥ b)", "relative_intensity": 20, "raman_active": false, "kinetic_energy": "O 51%, V 39%"}, {"frequency_cm-1": 366, "symmetry": "Ag", "relative_intensity": null, "raman_active": true, "kinetic_energy": "O 96%", "motion": "bends HPO₄ groups"}, {"frequency_cm-1": 381, "symmetry": "Bu (⊥ b)", "relative_intensity": 1, "raman_active": false, "kinetic_energy": "O 92%", "motion": "bends HPO₄ groups"}, {"frequency_cm-1": 384, "symmetry": "Bg", "relative_intensity": null, "raman_active": true, "kinetic_energy": "O 91%", "motion": "bends HPO₄ groups"}, {"frequency_cm-1": 392, "symmetry": "Ag", "relative_intensity": null, "raman_active": true, "kinetic_energy": "O 96%"}, {"frequency_cm-1": 404, "symmetry": "Au (∥ b)", "relative_intensity": 0, "raman_active": false, "kinetic_energy": "O 78%, V 18%", "motion": "bends HPO₄ groups"}, {"frequency_cm-1": 424, "symmetry": "Au (∥ b)", "relative_intensity": 0, "raman_active": false, "kinetic_energy": "O 86%", "motion": "bends PO₄ groups"}, {"frequency_cm-1": 433, "symmetry": "Bg", "relative_intensity": null, "raman_active": true, "kinetic_energy": "O 92%", "motion": "bends HPO₄ groups"}, {"frequency_cm-1": 437, "symmetry": "Bu (⊥ b)", "relative_intensity": 0, "raman_active": false, "kinetic_energy": "O 87%", "motion": "bends HPO₄ groups"}, {"frequency_cm-1": 451, "symmetry": "Ag", "relative_intensity": null, "raman_active": true, "kinetic_energy": "O 92%", "motion": "bends HPO₄ groups"}, {"frequency_cm-1": 464, "symmetry": "Au (∥ b)", "relative_intensity": 3, "raman_active": false, "kinetic_energy": "O 87%", "motion": "bends HPO₄ groups"}, {"frequency_cm-1": 485, "symmetry": "Ag", "relative_intensity": null, "raman_active": true, "kinetic_energy": "O 96%", "motion": "bends PO₄ groups"}, {"frequency_cm-1": 491, "symmetry": "Bg", "relative_intensity": null, "raman_active": true, "kinetic_energy": "O 56%, P 25%, H 19%", "motion": "bends HPO₄ groups"}, {"frequency_cm-1": 499, "symmetry": "Au (∥ b)", "relative_intensity": 8, "raman_active": false, "kinetic_energy": "O 82%", "motion": "bends PO₄ groups"}, {"frequency_cm-1": 514, "symmetry": "Bu (⊥ b)", "relative_intensity": 23, "raman_active": false, "kinetic_energy": "O 46%, H 29%, P 18%", "motion": "bends HPO₄ groups"}, {"frequency_cm-1": 520, "symmetry": "Bu (⊥ b)", "relative_intensity": 14, "raman_active": false, "kinetic_energy": "O 71%, P 19%", "motion": "bends HPO₄ groups"}, {"frequency_cm-1": 521, "symmetry": "Bg", "relative_intensity": null, "raman_active": true, "kinetic_energy": "O 69%, P 17%", "motion": "bends HPO₄ groups"}, {"frequency_cm-1": 530, "symmetry": "Ag", "relative_intensity": null, "raman_active": true, "kinetic_energy": "O 72%, P 25%", "motion": "bends HPO₄ groups"}, {"frequency_cm-1": 533, "symmetry": "Ag", "relative_intensity": null, "raman_active": true, "kinetic_energy": "O 68%, P 29%", "motion": "bends PO₄ groups"}, {"frequency_cm-1": 538, "symmetry": "Au (∥ b)", "relative_intensity": 2, "raman_active": false, "kinetic_energy": "O 76%, P 19%", "motion": "bends HPO₄ groups"}, {"frequency_cm-1": 540, "symmetry": "Bg", "relative_intensity": null, "raman_active": true, "kinetic_energy": "O 43%, H 42%"}, {"frequency_cm-1": 540, "symmetry": "Bu (⊥ b)", "relative_intensity": 35, "raman_active": false, "kinetic_energy": "H 43%, O 42%"}, {"frequency_cm-1": 544, "symmetry": "Au (∥ b)", "relative_intensity": 1, "raman_active": false, "kinetic_energy": "O 62%, P 29%", "motion": "bends PO₄ groups"}, {"frequency_cm-1": 555, "symmetry": "Ag", "relative_intensity": null, "raman_active": true, "kinetic_energy": "O 77%, P 19%", "motion": "bends HPO₄ groups"}, {"frequency_cm-1": 567, "symmetry": "Bg", "relative_intensity": null, "raman_active": true, "kinetic_energy": "O 67%, P 29%", "motion": "bends PO₄ groups"}, {"frequency_cm-1": 577, "symmetry": "Bu (⊥ b)", "relative_intensity": 9, "raman_active": false, "kinetic_energy": "O 63%, P 24%", "motion": "bends PO₄ groups"}, {"frequency_cm-1": 583, "symmetry": "Au (∥ b)", "relative_intensity": 0, "raman_active": false, "kinetic_energy": "O 70%, P 21%", "motion": "bends HPO₄ groups"}, {"frequency_cm-1": 585, "symmetry": "Bg", "relative_intensity": null, "raman_active": true, "kinetic_energy": "O 56%, H 21%, P 21%", "motion": "bends HPO₄ groups"}, {"frequency_cm-1": 588, "symmetry": "Ag", "relative_intensity": null, "raman_active": true, "kinetic_energy": "O 73%, P 22%", "motion": "bends HPO₄ groups"}, {"frequency_cm-1": 599, "symmetry": "Bu (⊥ b)", "relative_intensity": 5, "raman_active": false, "kinetic_energy": "O 54%, H 26%, P 18%", "motion": "bends HPO₄ groups"}, {"frequency_cm-1": 613, "symmetry": "Au (∥ b)", "relative_intensity": 2, "raman_active": false, "kinetic_energy": "O 68%, P 22%", "motion": "bends HPO₄ groups"}, {"frequency_cm-1": 644, "symmetry": "Bu (⊥ b)", "relative_intensity": 15, "raman_active": false, "kinetic_energy": "H 54%, O 33%"}, {"frequency_cm-1": 648, "symmetry": "Bg", "relative_intensity": null, "raman_active": true, "kinetic_energy": "H 64%, O 29%", "motion": "turns H₂O groups"}, {"frequency_cm-1": 661, "symmetry": "Bg", "relative_intensity": null, "raman_active": true, "kinetic_energy": "O 50%, H 33%, P 17%", "motion": "bends PO₄ groups"}, {"frequency_cm-1": 678, "symmetry": "Bu (⊥ b)", "relative_intensity": 2, "raman_active": false, "kinetic_energy": "O 54%, H 25%, P 15%", "motion": "bends PO₄ groups"}, {"frequency_cm-1": 686, "symmetry": "Ag", "relative_intensity": null, "raman_active": true, "kinetic_energy": "H 92%", "motion": "bends HPO₄ groups"}, {"frequency_cm-1": 703, "symmetry": "Au (∥ b)", "relative_intensity": 0, "raman_active": false, "kinetic_energy": "H 92%", "motion": "turns H₂O groups"}, {"frequency_cm-1": 707, "symmetry": "Bg", "relative_intensity": null, "raman_active": true, "kinetic_energy": "H 77%, O 19%", "motion": "bends HPO₄ groups"}, {"frequency_cm-1": 718, "symmetry": "Bu (⊥ b)", "relative_intensity": 2, "raman_active": false, "kinetic_energy": "H 75%, O 19%", "motion": "bends HPO₄ groups"}, {"frequency_cm-1": 730, "symmetry": "Ag", "relative_intensity": null, "raman_active": true, "kinetic_energy": "H 91%"}, {"frequency_cm-1": 737, "symmetry": "Au (∥ b)", "relative_intensity": 0, "raman_active": false, "kinetic_energy": "H 90%", "motion": "bends HPO₄ groups"}, {"frequency_cm-1": 917, "symmetry": "Bu (⊥ b)", "relative_intensity": 12, "raman_active": false, "kinetic_energy": "O 81%, P 16%", "motion": "stretches P–O"}, {"frequency_cm-1": 920, "symmetry": "Bg", "relative_intensity": null, "raman_active": true, "kinetic_energy": "O 77%, P 20%", "motion": "stretches P–O"}, {"frequency_cm-1": 926, "symmetry": "Au (∥ b)", "relative_intensity": 3, "raman_active": false, "kinetic_energy": "O 81%", "motion": "stretches P–O"}, {"frequency_cm-1": 930, "symmetry": "Ag", "relative_intensity": null, "raman_active": true, "kinetic_energy": "O 78%, P 19%", "motion": "stretches P–O"}, {"frequency_cm-1": 950, "symmetry": "Au (∥ b)", "relative_intensity": 25, "raman_active": false, "kinetic_energy": "O 83%, P 16%", "motion": "stretches P–O"}, {"frequency_cm-1": 963, "symmetry": "Bu (⊥ b)", "relative_intensity": 58, "raman_active": false, "kinetic_energy": "O 58%, P 41%", "motion": "stretches P–O antisymmetrically"}, {"frequency_cm-1": 966, "symmetry": "Ag", "relative_intensity": null, "raman_active": true, "kinetic_energy": "O 87%", "motion": "stretches P–O"}, {"frequency_cm-1": 983, "symmetry": "Bg", "relative_intensity": null, "raman_active": true, "kinetic_energy": "O 71%, P 27%", "motion": "stretches P–O"}, {"frequency_cm-1": 995, "symmetry": "Bg", "relative_intensity": null, "raman_active": true, "kinetic_energy": "O 69%, P 28%", "motion": "stretches P–O"}, {"frequency_cm-1": 1007, "symmetry": "Ag", "relative_intensity": null, "raman_active": true, "kinetic_energy": "O 76%, P 20%", "motion": "stretches P–O"}, {"frequency_cm-1": 1011, "symmetry": "Bu (⊥ b)", "relative_intensity": 47, "raman_active": false, "kinetic_energy": "O 76%, P 23%", "motion": "stretches P–O symmetrically"}, {"frequency_cm-1": 1017, "symmetry": "Au (∥ b)", "relative_intensity": 2, "raman_active": false, "kinetic_energy": "O 67%, P 26%", "motion": "stretches P–O"}, {"frequency_cm-1": 1038, "symmetry": "Bu (⊥ b)", "relative_intensity": 86, "raman_active": false, "kinetic_energy": "O 58%, P 41%", "motion": "stretches P–O antisymmetrically"}, {"frequency_cm-1": 1043, "symmetry": "Au (∥ b)", "relative_intensity": 3, "raman_active": false, "kinetic_energy": "O 61%, P 36%", "motion": "stretches P–O antisymmetrically"}, {"frequency_cm-1": 1055, "symmetry": "Ag", "relative_intensity": null, "raman_active": true, "kinetic_energy": "O 63%, P 32%", "motion": "stretches P–O antisymmetrically"}, {"frequency_cm-1": 1060, "symmetry": "Bu (⊥ b)", "relative_intensity": 3, "raman_active": false, "kinetic_energy": "O 42%, H 33%, P 25%", "motion": "stretches P–O antisymmetrically"}, {"frequency_cm-1": 1063, "symmetry": "Au (∥ b)", "relative_intensity": 60, "raman_active": false, "kinetic_energy": "O 70%, P 26%", "motion": "stretches P–O"}, {"frequency_cm-1": 1071, "symmetry": "Au (∥ b)", "relative_intensity": 7, "raman_active": false, "kinetic_energy": "O 47%, P 27%, H 25%", "motion": "stretches P–O antisymmetrically"}, {"frequency_cm-1": 1087, "symmetry": "Ag", "relative_intensity": null, "raman_active": true, "kinetic_energy": "O 67%, P 28%", "motion": "stretches P–O antisymmetrically"}, {"frequency_cm-1": 1097, "symmetry": "Bg", "relative_intensity": null, "raman_active": true, "kinetic_energy": "O 56%, P 35%", "motion": "stretches P–O antisymmetrically"}, {"frequency_cm-1": 1109, "symmetry": "Bu (⊥ b)", "relative_intensity": 28, "raman_active": false, "kinetic_energy": "O 44%, P 33%, H 23%", "motion": "stretches P–O antisymmetrically"}, {"frequency_cm-1": 1132, "symmetry": "Au (∥ b)", "relative_intensity": 28, "raman_active": false, "kinetic_energy": "H 54%, O 23%, P 23%", "motion": "bends HPO₄ groups"}, {"frequency_cm-1": 1134, "symmetry": "Bu (⊥ b)", "relative_intensity": 9, "raman_active": false, "kinetic_energy": "O 35%, H 35%, P 30%", "motion": "stretches P–O antisymmetrically"}, {"frequency_cm-1": 1140, "symmetry": "Bg", "relative_intensity": null, "raman_active": true, "kinetic_energy": "O 61%, P 35%", "motion": "stretches P–O antisymmetrically"}, {"frequency_cm-1": 1147, "symmetry": "Ag", "relative_intensity": null, "raman_active": true, "kinetic_energy": "O 53%, P 30%, H 16%", "motion": "stretches P–O antisymmetrically"}, {"frequency_cm-1": 1165, "symmetry": "Bg", "relative_intensity": null, "raman_active": true, "kinetic_energy": "H 71%, P 16%", "motion": "bends HPO₄ groups"}, {"frequency_cm-1": 1172, "symmetry": "Ag", "relative_intensity": null, "raman_active": true, "kinetic_energy": "H 62%, P 21%, O 17%", "motion": "bends HPO₄ groups"}, {"frequency_cm-1": 1189, "symmetry": "Bg", "relative_intensity": null, "raman_active": true, "kinetic_energy": "O 57%, P 38%", "motion": "stretches P–O antisymmetrically"}, {"frequency_cm-1": 1598, "symmetry": "Au (∥ b)", "relative_intensity": 2, "raman_active": false, "kinetic_energy": "H 93%", "motion": "bends H₂O groups"}, {"frequency_cm-1": 1600, "symmetry": "Ag", "relative_intensity": null, "raman_active": true, "kinetic_energy": "H 93%", "motion": "bends H₂O groups"}, {"frequency_cm-1": 3314, "symmetry": "Bg", "relative_intensity": null, "raman_active": true, "kinetic_energy": "H 93%", "motion": "stretches O–H"}, {"frequency_cm-1": 3318, "symmetry": "Ag", "relative_intensity": null, "raman_active": true, "kinetic_energy": "H 93%", "motion": "stretches O–H"}, {"frequency_cm-1": 3342, "symmetry": "Bu (⊥ b)", "relative_intensity": 100, "raman_active": false, "kinetic_energy": "H 94%", "motion": "stretches O–H"}, {"frequency_cm-1": 3353, "symmetry": "Au (∥ b)", "relative_intensity": 65, "raman_active": false, "kinetic_energy": "H 94%", "motion": "stretches O–H"}, {"frequency_cm-1": 3529, "symmetry": "Au (∥ b)", "relative_intensity": 11, "raman_active": false, "kinetic_energy": "H 96%", "motion": "stretches O–H symmetrically"}, {"frequency_cm-1": 3530, "symmetry": "Ag", "relative_intensity": null, "raman_active": true, "kinetic_energy": "H 96%", "motion": "stretches O–H symmetrically"}, {"frequency_cm-1": 3600, "symmetry": "Bu (⊥ b)", "relative_intensity": 59, "raman_active": false, "kinetic_energy": "H 92%", "motion": "stretches O–H antisymmetrically"}, {"frequency_cm-1": 3601, "symmetry": "Bg", "relative_intensity": null, "raman_active": true, "kinetic_energy": "H 92%", "motion": "stretches O–H antisymmetrically"}]}, "ground_state": {"method": "r²SCAN+U", "program": "dft", "energy_above_hull_meV_per_atom": 6, "magnetic_order": "ferromagnetic", "kind_of_order_is_decided_in_this_method": false}, "notes_on_the_results": {"notes": ["The second strongest line, at 1038 cm⁻¹, is 86% as strong as the strongest, so a small error could make them change places.", "The Born charges, as means over directions and each element's atoms, are 2.50 for Ca, 3.59 for V, 0.63 for H, 3.62 for P and −1.69 for O. A line's dipole needn't follow from the mean Born charges, since their principal values run from 2.72 to 4.32 for V, from 0.26 to 1.41 for H and from −3.31 to −0.85 for O.", "The lowest vibration at Γ, at 27 cm⁻¹, is too near zero to tell whether the crystal would distort.", "The remaining notes are on the crystal's structure and ground state.", "The magnetic order is undecided, since the lowest states are too close to rank with confidence."]}, "run_times": {"this_property": ["r²SCAN+U finite-difference Γ-point phonons with their ground state (46 atoms, 36 k-points, spin-polarised): 67 min on 16 vCPUs (Intel Xeon).", "r²SCAN+U single point with Berry-phase polarisation, 70 runs (46 atoms, 4×4×4 k-mesh, spin-polarised): 39 s to 5.9 min each on 16 vCPUs, summing to 2.4 h.", "HSE06 single point (46 atoms, 12 k-points, spin-polarised): 20 min on 16 vCPUs (Intel Xeon).", "HSE06 DFPT permittivity and Born charges with their ground state (46 atoms, 12 k-points, further k-points of its own for the field's response, spin-polarised): 15 min on 32 vCPUs (Intel Xeon).", "Together these used 71 vCPU-hours."]}}